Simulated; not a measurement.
{"formula": "BeGeAs2", "space_group": "I-42d", "property": "point defect", "of": {"defect": "interstitial Ge"}, "method": {"name": "HSE06 supercell at one k-point, with the atoms held where r²SCAN left them after a search in PBEsol, and corrected for its size", "program": "VASP 6.6.1, with our DFT code for the band gap and the permittivities, our DFT code for the step to the valence-band top, and pydefect 0.10.1 for the correction", "known_error": "This sort of defect wasn't checked systematically, but donors' levels deeper than 0.1 eV were 0.3 eV from measured ones on average, and anion vacancies' 0.5 eV. Any check of this hybrid's levels against measurement, here or in the notes, used r²SCAN's step from the supercell's highest filled level to the valence-band top. None was repeated with the hybrid's own step, which is used here. That step is calculated in our DFT code, and is taken to be the same in VASP."}, "notes": ["Charges from +4 to −2 were calculated, in a supercell of 48 atoms whose images lie 10.1 Å apart. There, at one mean-value k-point, away from Γ, VASP relaxed 49 defect structures with PBEsol, and then, with r²SCAN, the best at each charge that the defect held. A relaxation stops, often at its first step in the second functional, once it is predicted to gain under 4 meV more in the first or 8 meV in the second, and that gain is counted. One that runs out of steps may have up to 50 meV left. The size correction (after Kumagai and Oba) uses a static permittivity of 12.1 to 12.3 by axis.", "Only its likeliest places were calculated, so a lower one may have been missed. Only the nearest neighbours are listed, so longer bonds may be left out."], "values": {"host_band_gap_eV": 1.3, "stable_charges": [2, 0], "transition_levels": [{"charges": "+2/0", "above_valence_band_eV": 0.66, "below_conduction_band_eV": 0.64}]}, "structure": {"cell": {"a": 5.4, "c": 10.849}, "sites": [["Be", "4a", 0, 0, 0], ["Ge", "4b", 0, 0, 0.5], ["As", "8d", 0.2217, 0.25, 0.125]], "relaxed_in": "r²SCAN", "starting_structure": "a calculated one from the Materials Project"}, "ground_state": {"method": "r²SCAN", "program": "our DFT code", "energy_above_hull_meV_per_atom": 0, "magnetic_order": "none"}, "notes_on_the_results": {"notes": ["VASP then ran HSE06 on five of the defect's structures and on the perfect cell, with the atoms held. Those are the states that were stable in r²SCAN or might become so, and the hybrid hasn't tested any other charge. The valence-band top is the perfect cell's highest level, moved by HSE06's own step from its k-point to the true top, and the gap of 1.3 eV is HSE06's by our DFT code. The step from the perfect cell's highest filled level to the valence-band top is 0.67 eV, by two HSE06 runs in our DFT code on r²SCAN's structures: the perfect supercell at its one k-point, and the crystal's own cell on a k-mesh. Having only one k-point shifts that level, usually downwards through the exact exchange, and counting the step from it cancels that error.", "As the Fermi level rises through the gap, the defect's charge goes from +2 to 0. (+2/0) lies 0.66 eV above the valence-band top and 0.64 eV below the conduction-band bottom. It takes more than one electron at once (negative U), and there the charge +1 lies 0.10 eV higher. No negative state was found to be stable in the gap (though −1 misses by under 0.01 eV).", "At a charge of +2, it has 2 Be at 2.38 Å, 5 As at 2.56 to 2.81 Å and 2 Ge at 2.63 Å. At a charge of 0, it has 1 Ge at 2.30 Å, 2 Be at 2.41 to 2.72 Å and 2 As at 2.41 to 2.71 Å.", "Where this defect's charge is −2, an atom has left its site, or a carrier lies some way off, so the defect has no clear centre. The size correction's point charge is then put at whichever of several places, among the defect's parts, makes the correction largest. One point charge describes so extended a defect only roughly, so that energy and its levels are less sure.", "At charges of +4, +2, 0 and −2, 16 of the structures began with this Ge exchanged with a nearby Be, or in a further void, between cations. Low-lying results were relaxed at neighbouring charges too. The promising ones were relaxed with r²SCAN too, and were to count only where they lay over 0.05 eV below the best other structure. None of those structures led to a form of this defect that holds its charge and is clearly lower than the states that are given. Once this Ge has the site of one Be, and that atom lies about 4.2 Å away or more, the two are taken as separate defects, and aren't counted here. Those may together cost less.", "The remaining notes are on the crystal's structure and ground state.", "At its size, the gap in r²SCAN is typically 20 to 40% too narrow, by our tests, and can be under half the real one."]}, "run_times": {"this_property": ["Our DFT code, r²SCAN single point (8 atoms, 75 k-points): 8 s on 4 vCPUs (AMD EPYC).", "Our DFT code, HSE06 single point with band energies (8 atoms, 5×5×5 k-mesh, bands at 4 k-points): 63 s on 16 vCPUs (AMD EPYC).", "Our DFT code, r²SCAN single point with band energies (8 atoms, 147 k-points, bands at 4 k-points): 8 s on 4 vCPUs (AMD EPYC).", "Our DFT code, r²SCAN DFPT Γ-point phonons, permittivity and Born charges with their ground state (8 atoms, 147 k-points, 8×8×8 k-mesh for the density and further k-points of its own for the field's response): 3.5 min on 4 vCPUs (Intel Xeon 6975P-C).", "pydefect, finite-size charge corrections, 47 runs: 2 to 4 s each on 4 vCPUs, summing to 2.0 min.", "Our DFT code, HSE06 single point of the perfect supercell for the step to the valence-band top (48 atoms, 1 k-point): 16 s on 16 vCPUs (Intel Xeon).", "Our DFT code, HSE06 single point with band edges for the step to the valence-band top (8 atoms, 125 k-points): 17 s on 16 vCPUs (Intel Xeon).", "Its runs, timed or not, include those on the perfect crystal, and the semilocal search for the defect's structures."]}}